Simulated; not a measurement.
{"formula": "Sc3P2Se", "space_group": "P6_3/mmc", "property": "relaxed structure and formation energy", "method": {"name": "r²SCAN", "program": "dft", "known_error": "On compounds other than oxides and halides in our tests, it missed measured formation enthalpies by 0.06 eV per atom and volumes by 1.6% on average. Its competing phases and elements may have used any of our builds. Put on one zero, their energies agreed within 0.13 meV per atom in nine of ten, but about one magnetic run in fifty ended in another state."}, "notes": ["A learned potential took the relaxation's first steps, and DFT finished it. No distortion of lower symmetry was looked for, except any that an order of spins or orbitals brings, so the crystal may be unstable against one.", "The hull is built from a list of measured and predicted phases of these elements, in the same method. Most of those were relaxed by a learned potential and then loosely by DFT, which in a few left the potential's cell as it was.", "In our tests the cohesive energies of 22 transition metals missed by 0.4 eV per atom on average, and a compound carries its elements' errors in proportion.", "The states at the Fermi level are averaged over about 0.1 eV.", "A label such as Sc1 counts that element's sites, in the structure's order.", "The formation energy is relative to hcp Sc (ferromagnetic in r²SCAN, unlike the real metal; the moments lower that metal by about 40 meV per Sc atom), black P (measured enthalpies usually start from red P or else from white P, which lies higher) and trigonal Se."], "caution": "Some of these results are doubtful; see the notes after them.", "values": {"formation_energy_eV_per_atom": -1.825, "energy_above_hull_meV_per_atom": 0, "cohesive_energy_eV_per_atom": 5.39, "band_gap_eV": 0.0, "states_at_fermi_level_per_eV_per_atom": 0.25, "unenhanced_sommerfeld_coefficient_mJ_per_K2_per_mol_of_atoms": 0.6, "density_g_per_cm3": 3.94, "volume_Å3_per_atom": 19.37, "magnetic_order": "none", "dimensions_of_bonding": 3, "is_polar": false, "nearest_neighbours_Å": {"Sc–P": 2.59, "Sc–Se": 2.81}, "neighbours": {"Sc1": "6 P at 2.66 Å and 6 Sc at 3.64 Å [ScP₆ octahedron]", "Sc2": "3 P at 2.59 Å, 3 Se at 2.81 Å and 4 Sc (1 at 3.55 and 3 at 3.64 Å) [ScP₃Se₃ octahedron, angles 84 to 94°]", "P": "6 Sc (3 at 2.59 and 3 at 2.66 Å)", "Se": "6 Sc at 2.81 Å"}, "lowest_mixture_of_other_formulas": [{"formula": "Sc6P5Se", "space_group": "C2/m", "share_of_atoms": 0.5, "formation_energy_eV_per_atom": -1.769, "structure_is_from": "Alexandria"}, {"formula": "Sc2PSe", "space_group": "P6_3/mmc", "share_of_atoms": 0.5, "formation_energy_eV_per_atom": -1.861, "structure_is_by_analogy": true}], "energy_above_that_mixture_meV_per_atom": -10}, "structure": {"cell": {"a": 3.781, "c": 18.774}, "sites": [["Sc", "2a", 0, 0, 0], ["Sc", "4f", "1/3", "2/3", 0.1553], ["P", "4f", "1/3", "2/3", 0.5814], ["Se", "2b", 0, 0, 0.25]], "relaxed_in": "r²SCAN", "before_relaxation": {"source": "a guess, made by putting other elements into another crystal's structure, and relaxing or resizing it with learned potentials", "space_group": "P6_3/mmc", "cell": {"a": 3.772, "c": 18.846}, "sites": [["Sc", "2a", 0, 0, 0], ["Sc", "4f", "1/3", "2/3", 0.1551], ["P", "4f", "1/3", "2/3", 0.5817], ["Se", "2b", 0, 0, 0.25]]}}, "notes_on_the_results": {"notes": ["Through its 6 P, Sc1 shares edges with 12 Sc, and corners with 6 Sc (Sc–P–Sc 177°). Through its 3 P and 3 Se, Sc2 shares a face with 1 Sc, edges with 9 Sc, and corners with 9 Sc (Sc–Se/P–Sc 134 to 177°).", "Learned potentials relaxed some other structures of this formula and put them higher, and DFT didn't calculate them, so one may still be lower. The nearest is in space group P-3m1, and is estimated to lie about 10 meV per atom higher.", "The relaxed crystal is itself among the listed phases, one built by analogy with a form of Sc₃P₂Te.", "No lower state came from starting with parallel spins. The first, coarse run had moments, which died in the relaxation.", "Its electrons could fill whole bands, but these overlap the next by at least 1.81 eV."]}, "run_times": {"relaxation_and_ground_state": ["The learned potential PET-MAD, first guess at the structure, which DFT may not use (12 atoms): 12 s on 4 vCPUs (AMD EPYC).", "r²SCAN single point, 5 runs (12 atoms): from 9 s (162 k-points, light settings) to 15 s (507 k-points) on 4 vCPUs (AMD EPYC), summing to 66 s.", "r²SCAN relaxation, 2 runs (12 atoms, 200 k-points, spin-polarised, 5 steps): 11 to 12 s each on 16 vCPUs (AMD EPYC).", "r²SCAN single point with band energies (12 atoms, 363 k-points, bands at 114 k-points): 11 s on 16 vCPUs (AMD EPYC).", "Together these used 14 vCPU-minutes."]}}